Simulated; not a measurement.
{"formula": "RbK(NO3)2", "space_group": "C2/c", "property": "band gap", "method": {"name": "HSE06, without phonons or spin–orbit coupling, but for the values that name the coupling", "program": "dft", "known_error": "In our tests on crystals other than halides to which it gave 4 to 6 eV, HSE06 missed 14 measured band gaps by 0.4 eV on average, nearly always too narrow, and 28 edges of absorption by as much, either way."}, "notes": ["The nitrate ion also absorbs light near 4.1 eV, by an excitation within the ion, which a band gap leaves out (in water at 303 nm: Holliman et al., 2017, Sci. Rep. 7, 11105).", "Coordinates of k are in the reciprocal axes of the conventional cell."], "values": {"band_gap_eV": 5.15, "gap_type": "direct", "valence_top_at": "zone-boundary point k = (0, 1, 0)", "conduction_bottom_at": "zone-boundary point k = (0, 1, 0)", "least_direct_gap_eV": 5.15, "band_gap_with_spin_orbit_eV": 5.15}, "structure": {"cell": {"a": 9.031, "b": 10.976, "c": 7.353, "beta": 110}, "sites": [["Rb", "4e", 0, 0.141, 0.25], ["K", "4e", 0, 0.6033, 0.25], ["N", "8f", 0.2432, 0.3778, 0.2816], ["O", "8f", 0.1162, 0.3787, 0.1414], ["O", "8f", 0.182, 0.2196, 0.6671], ["O", "8f", 0.2062, 0.0255, 0.6271]], "relaxed_in": "r²SCAN", "starting_structure": "a calculated one from the Alexandria database"}, "ground_state": {"method": "r²SCAN", "program": "dft", "energy_above_hull_meV_per_atom": 8, "band_gap_eV": 3.67, "magnetic_order": "none"}, "notes_on_the_results": {"notes": ["Spin–orbit coupling doesn't change the gap in r²SCAN on this structure, and so is taken not to change HSE06's."]}, "run_times": {"this_property": ["HSE06 single point with band energies (20 atoms, 18 k-points, bands at 4 k-points): 17 s on 16 vCPUs (Intel Xeon).", "r²SCAN+SOC single point with band energies (20 atoms, 36 k-points, with a search for the band edges over many further k-points): 9 s on 16 vCPUs (Intel Xeon).", "Together these used 6.9 vCPU-minutes.", "Of these, the runs added for a study of the band edges with spin–orbit coupling (methods run: r²SCAN+SOC) used 2.4 vCPU-minutes.", "A calculation may also rest on runs that weren't added for it."]}}